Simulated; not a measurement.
{"formula": "BaAlPaO5", "space_group": "C2/c", "property": "orbital make-up of the electronic states", "method": {"name": "r²SCAN, with Löwdin's projections of the states", "program": "our DFT code", "known_error": "In our tests on 61 crystals, our DFT code and VASP agreed within 0.05 eV on a centre and 1 point on a share nine times in ten, but another choice of orbitals often changes a share by 10 to 60% of itself, and typically moves a centre by 0.1 eV, or by 0.3 for an early metal's d and 0.7 for a metal's p."}, "notes": ["Our DFT code projects the states on free atoms' orbitals, made orthogonal by Löwdin's method, and our own script averages over energy, so counts and shares are approximate.", "A shell's centre is the mean energy of the middle 80% of its filled states, over all its element's atoms, and its marks are the means around their 10% and 90% points. Its count includes its share of the bonds, so a formally empty shell has one too.", "What a shell has below the lowest energy that is counted, as in the 2s bands of N, O and F, is left out, so its count can be short.", "Energies are from the valence-band top, and states are counted down to −12 eV, or −17 for Ba 5p. A shell may have gaps between its marks, so its centre is a mean and needn't be a level. Weight in a distant band can pull a mark far out, and the centre too.", "In reality the 5f states of Pa are much changed by spin–orbit coupling and by correlation, which are left out, so their figures are only a rough guide.", "The shares of the highest filled and the lowest empty state are means over any states that are degenerate with them. Those within 0.3 eV can differ, since a flatter band nearby can outweigh that state.", "The rest of the states lies in shells that aren't named, such as most elements' outer s, or in no orbital, as between the atoms. Most metals' empty p shells aren't projected on, so their neighbours' counts and shares take in part of that weight.", "The empty d shell of Ba is projected on for the shares, and not for the counts.", "The d shells of Ba and Pa are wide enough to take in part of the neighbours' states, so their weight in the filled states can be too high.", "These states are calculated without spin–orbit coupling, which would split Ba 5p.", "The remaining notes are on the crystal's structure and ground state.", "Few compounds of Pa have been made, so a missing competing phase is likelier than usual.", "Where empty 5f levels set the gap, that in r²SCAN can be far narrower than a hybrid functional's, and we haven't tested it against measurement.", "With spin–orbit coupling a gap in r²SCAN is usually too narrow, so it needn't be nearer the real one than the gap without."], "values": {"filled_shells": {"Ba 5p": {"electrons_per_atom": 5.9, "centre_eV": -10.18, "lower_mark_eV": -10.3, "upper_mark_eV": -8.9}, "Al 3p": {"electrons_per_atom": 0.7, "centre_eV": -2.57, "lower_mark_eV": -3.8, "upper_mark_eV": -1.1}, "Pa 6d": {"electrons_per_atom": 1.6, "centre_eV": -2.77, "lower_mark_eV": -4.5, "upper_mark_eV": -1.3}, "Pa 5f": {"electrons_per_atom": 1.5, "centre_eV": -1.55, "lower_mark_eV": -2.9, "upper_mark_eV": -0.5}, "O 2p": {"electrons_per_atom": 4.9, "centre_eV": -1.68, "lower_mark_eV": -3.5, "upper_mark_eV": -0.4}}, "shares_within_0.3_eV_of_the_valence_band_top_percent": {"O 2p": 87, "Pa 5f": 4, "Ba 5d": 2, "the rest": 7}, "shares_within_0.3_eV_of_the_conduction_band_bottom_percent": {"Pa 5f": 98, "Ba 5d": 1}, "shares_of_the_highest_filled_state_percent": {"O 2p": 79, "Pa 5f": 9, "Ba 5d": 3, "the rest": 9}, "shares_of_the_lowest_empty_state_percent": {"Pa 5f": 96, "Ba 5d": 3, "O 2p": 1}}, "structure": {"cell": {"a": 7.257, "b": 9.788, "c": 7.955, "beta": 113.18}, "sites": [["Ba", "4e", 0, 0.3387, 0.25], ["Al", "4e", 0, 0.6868, 0.25], ["Pa", "4a", 0, 0, 0], ["O", "4e", 0, 0.0758, 0.25], ["O", "8f", 0.092, 0.2062, 0.6174], ["O", "8f", 0.1879, 0.427, 0.8966]], "relaxed_in": "r²SCAN", "starting_structure": "a calculated one from the Alexandria database"}, "ground_state": {"method": "r²SCAN", "program": "our DFT code", "energy_above_hull_meV_per_atom": 63, "magnetic_order": "none"}, "notes_on_the_results": {"notes": ["The highest energy at which Ba 5p holds most of the states is −9.97 eV, and the next band begins 5.30 eV above that."]}, "run_times": {"this_property": ["Our DFT code, r²SCAN single point with density of states, 2 runs (16 atoms, 100 k-points, 800-point k-mesh for the density of states): 46 s each on 16 vCPUs (Intel Xeon).", "Of these, the runs added for the analysis of the shells (methods run: r²SCAN) used 12 vCPU-minutes.", "Of these, the runs added for the analysis of the band edges (methods run: r²SCAN) used 12 vCPU-minutes.", "A calculation may also rest on runs that weren't added for it."]}}